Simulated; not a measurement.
{"formula": "CsNO3", "space_group": "P3_1", "property": "relaxed structure and ground state", "method": {"name": "RPBE", "program": "dft", "in_general": "The crystal is relaxed with density functional theory in a plane-wave PAW code, using RPBE, a GGA functional, with spin. DFT starts from a learned potential's guess (PET-MAD or PET-OMat) where that lies near the starting structure, and from the starting structure too where the guess goes far. A few collinear magnetic orders are tried wherever a moment survives, and the relaxation keeps the starting symmetry unless such an order lowers it. All this is at 0 K, for perfectly ordered crystals, without zero-point energy, spin–orbit coupling, a Hubbard U or long-range dispersion forces."}, "structure": {"cell": {"a": 11.883, "c": 8.144}, "sites": [["Cs", "3a", 0.0952, 0.2195, 0], ["Cs", "3a", 0.1131, 0.5486, 0.3656], ["Cs", "3a", 0.4508, 0.2397, 0.3761], ["N", "3a", 0.0898, 0.8803, 0.1363], ["N", "3a", 0.1231, 0.5839, 0.8328], ["N", "3a", 0.4547, 0.2183, 0.9057], ["O", "3a", 0.0461, 0.252, 0.4227], ["O", "3a", 0.0646, 0.8108, 0.264], ["O", "3a", 0.0699, 0.4665, 0.7866], ["O", "3a", 0.0899, 0.6149, 0.9658], ["O", "3a", 0.124, 0.1203, 0.3861], ["O", "3a", 0.212, 0.6729, 0.7439], ["O", "3a", 0.4032, 0.2852, 0.9469], ["O", "3a", 0.4218, 0.1518, 0.7747], ["O", "3a", 0.5418, 0.2176, -0.0019]], "relaxed_in": "RPBE", "starting_structure": "a calculated one from the Materials Project", "before_relaxation": {"space_group": "P3_1", "cell": {"a": 10.846, "c": 7.681}, "sites": [["Cs", "3a", 0.099, 0.2217, 0], ["Cs", "3a", 0.1089, 0.5537, 0.3512], ["Cs", "3a", 0.4451, 0.2305, 0.3765], ["N", "3a", 0.0977, 0.8997, 0.1348], ["N", "3a", 0.136, 0.5983, 0.8257], ["N", "3a", 0.4677, 0.2278, 0.9083], ["O", "3a", 0.0091, 0.2324, 0.4275], ["O", "3a", 0.0718, 0.8179, 0.2624], ["O", "3a", 0.0745, 0.4668, 0.8003], ["O", "3a", 0.103, 0.6503, 0.9523], ["O", "3a", 0.1097, 0.1049, 0.3781], ["O", "3a", 0.2337, 0.6821, 0.7225], ["O", "3a", 0.4222, 0.3107, 0.9466], ["O", "3a", 0.4229, 0.1486, 0.7768], ["O", "3a", 0.561, 0.224, 0.0044]]}}, "values": {"volume_Å3_per_atom": 22.13, "density_g_per_cm3": 2.92, "formation_energy_eV_per_atom": -0.885, "band_gap_eV": 3.36, "least_direct_gap_eV": 3.37, "magnetic_order": "none"}, "notes_on_the_results": {"notes": ["Relaxed CsNO₃: space group P3_1, 45 atoms in the primitive cell, 22.13 Å³ per atom, 2.92 g/cm³", "Neighbours: Cs1 has 10 O at 3.37 to 3.86 Å [2 more O at 4.05 to 4.07 Å]. Cs2 and Cs3 have 11 O at 3.24 to 3.95 Å [1 more O at 4.13 to 4.14 Å]. N1, N2 and N3 have 3 O at 1.27 to 1.28 Å. O1, O2 and O8 have 1 N at 1.27 Å and 4 Cs at 3.24 to 4.05 Å. O3, O4 and O7 have 1 N at 1.27 Å and 3 Cs at 3.32 to 3.79 Å. O5, O6 and O9 have 1 N at 1.28 Å and 4 Cs at 3.32 to 3.68 Å. The shortest Cs–N distance is 3.82 Å.", "Formation energy: −0.885 eV per atom, from bcc Cs (space group Im-3m), N₂ molecules and O₂ molecules.", "Magnetism: no moments survive from a start with parallel spins.", "Band gap (RPBE): 3.36 eV, indirect, from Γ to L. The least direct gap is 3.37 eV, at L."]}, "run_times": {"this_calculation": ["The learned potential PET-MAD, first guess at the structure, which DFT may not use (45 atoms): 22 s on 4 vCPUs (Intel Xeon).", "RPBE single point (45 atoms, 12 k-points, spin-polarised): 58 s on 4 vCPUs (Intel Xeon).", "RPBE single point (45 atoms, 48 k-points): 14 s on 16 vCPUs (AMD EPYC).", "RPBE relaxation, 2 runs (45 atoms): 11 s (9 k-points, 2 steps) and 17 s (12 k-points, 9 steps) on 16 vCPUs (AMD EPYC).", "RPBE single point with band energies, 2 runs (45 atoms, 9 k-points): 16 s (bands at 14 k-points) and 23 s (bands at 10 k-points) on 16 vCPUs (AMD EPYC).", "Together these used 27 vCPU-minutes."]}}